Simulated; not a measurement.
{"formula": "Li3Ru2O6", "space_group": "C2/m", "property": "effective masses", "method": {"name": "r²SCAN without spin–orbit coupling or phonons, as the bare bands' conductivity masses, averaged over each edge's carriers at 300 K", "program": "The DFT code and BoltzTraP2 26.3.1"}, "notes": ["A carrier's mass is the harmonic mean over directions.", "The distance to the next band is the least at one k-point, among the states within 0.1 eV of the edge.", "The masses are averaged over magnetic domains.", "The moments are held in their order, which a real crystal may have lost at 300 K. Another order, even of nearly the same energy, can halve or double a heavy mass.", "Values are capped at 50 mₑ. A heavier mass is only rough, and the interpolation's noise can make it far too light.", "The remaining notes are on the crystal's structure and ground state.", "r²SCAN can choose the wrong magnetic order, or give one to a crystal that really has none."], "caution": "Some of these results are doubtful; see the notes after them.", "structure": {"cell": {"a": 5.104, "b": 8.488, "c": 5.066, "beta": 106.85}, "sites": [["Li", "2a", 0, 0, 0], ["Li", "4h", 0, 0.1654, 0.5], ["Ru", "4g", 0, 0.3519, 0], ["O", "4i", 0.2554, 0, 0.7472], ["O", "8j", 0.2321, 0.1807, 0.2121]], "relaxed_in": "r²SCAN", "starting_structure": "a calculated one from the Open Quantum Materials Database"}, "values": {"electron_mass_mₑ": 3.6, "electron_masses_by_direction_mₑ": {"at 2° from a": 1.6, "along b": 4.9, "at 2° from the normal to the ab plane": 44}, "electron_density_of_states_mass_mₑ": 9.4, "effective_density_of_conduction_states_at_300_K_per_cm3": 7.3e+20, "distance_to_the_next_conduction_band_of_its_spin_eV": 0.05, "hole_mass_mₑ": 5.4, "hole_masses_by_direction_mₑ": {"along a": 3.6, "along b": 3.9, "normal to the ab plane": "over 50"}, "hole_density_of_states_mass_mₑ": 13, "effective_density_of_valence_states_at_300_K_per_cm3": 1.2e+21, "distance_to_the_next_valence_band_of_its_spin_eV": 0.37}, "ground_state": {"method": "r²SCAN", "program": "dft", "energy_above_hull_meV_per_atom": 60, "magnetic_order": "antiferromagnetic"}, "notes_on_the_results": {"notes": ["Holes: 3.63 mₑ along a, 3.89 along b and 51 normal to the ab plane, with a harmonic mean of 5.43. Their density-of-states mass, with all bands and valleys, is 13.1 mₑ. At the edge's own wavevector, the next band of its spin lies 0.81 eV lower. Among the states within 0.1 eV of the edge, that vertical distance falls to about 0.37 eV.", "The gap of these bands, 0.26 eV, is well under HSE06's, 1.47, but HSE06 can overstate the gaps of such compounds, so either may be the nearer.", "The real crystal may be a metal, without these band edges.", "The magnetic cell is twice as large as the crystal's primitive cell. That folds the bands, so the next band can be the same one, brought from another wavevector.", "The remaining notes are on the crystal's structure and ground state.", "The pattern of the opposed spins is in doubt, since the order that was lowest in rougher runs seems to lack a change of structure by which the ground state gained.", "In its magnetic order, a distortion strains the crystal by up to 0.6% and shifts atoms by up to 0.03 Å, which is averaged out in the structure that is given.", "Without a U, the gap in r²SCAN of a compound with moments on an open d shell can be several times too narrow.", "The ground state leaves out spin–orbit coupling, which is strong on Ru, and can change or remove the moments, and with them the order and any gap."], "on_the_method": {"known_error": "We have no test on magnets or on bands as narrow as its electrons' and holes', whose masses depend strongly on the functional, and whose real carriers often hop as small polarons."}}, "run_times": {"this_property": ["r²SCAN single point with band energies, 6 runs (22 atoms, 256 k-points, spin-polarised): from 10 s (bands at 1 k-point) to 58 s (bands at 320 k-points) on 16 vCPUs, summing to 3.0 min.", "BoltzTraP2, band interpolation and Boltzmann transport (22 atoms, 10 bands, 670 irreducible k-points): 20 s on 4 vCPUs (AMD EPYC).", "Together these used 49 vCPU-minutes."]}}